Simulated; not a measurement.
{"formula": "BaSrNH", "space_group": "R3m", "property": "relaxed structure and formation energy", "method": {"name": "r²SCAN", "program": "dft", "known_error": "On compounds other than oxides and halides in our tests, it missed measured formation enthalpies by 0.06 eV per atom and volumes by 1.6% on average. Its competing phases and elements may have used any of our builds. Put on one zero, their energies agreed within 0.13 meV per atom in nine of ten, but about one magnetic run in fifty ended in another state."}, "notes": ["A learned potential took the relaxation's first steps, and DFT finished it. No distortion of lower symmetry was looked for, except any that an order of spins or orbitals brings, so the crystal may be unstable against one.", "The hull is built from a list of measured and predicted phases of these elements, in the same method. Most of those were relaxed by a learned potential and then loosely by DFT, which in a few left the potential's cell as it was.", "The formation energy leaves out zero-point energy, which matters with so much hydrogen.", "The formation energy is relative to bcc Ba, fcc Sr (ferromagnetic in r²SCAN, unlike the real metal; the moments lower that metal by about 8 meV per Sr atom), N₂ molecules and H₂ molecules.", "Our list of phases has no other structure of this formula, so none was compared.", "The gap in r²SCAN is typically 20 to 30% too narrow, by our tests."], "structure": {"cell": {"a": 3.883, "c": 20.001}, "sites": [["Ba", "3a", 0, 0, 0], ["Sr", "3a", 0, 0, 0.4771], ["N", "3a", 0, 0, 0.7404], ["H", "3a", 0, 0, 0.2254]], "relaxed_in": "r²SCAN", "before_relaxation": {"source": "a calculated one, made by putting other elements into a structure from the Materials Project or the Crystallography Open Database and relaxing it with the learned potential PET-OMat", "space_group": "R3m", "cell": {"a": 3.925, "c": 20.056}, "sites": [["Ba", "3a", 0, 0, 0], ["Sr", "3a", 0, 0, 0.4777], ["N", "3a", 0, 0, 0.7416], ["H", "3a", 0, 0, 0.2265]]}}, "values": {"formation_energy_eV_per_atom": -0.714, "energy_above_hull_meV_per_atom": 9, "cohesive_energy_eV_per_atom": 3.45, "band_gap_eV": 1.94, "gap_is_direct": false, "least_direct_gap_eV": 2.05, "density_g_per_cm3": 4.58, "volume_Å3_per_atom": 21.76, "magnetic_order": "none", "dimensions_of_bonding": 3, "is_polar": true, "nearest_neighbours_Å": {"Sr–N": 2.64, "Ba–N": 2.68, "Sr–H": 2.77}, "neighbours": {"Ba": "3 N at 2.68 Å and 3 H at 3.11 Å [BaN₃H₃ octahedron, uneven bonds, angles 77 to 95°]", "Sr": "3 N at 2.64 Å and 3 H at 2.77 Å [SrN₃H₃ octahedron, uneven bonds, angles 88 to 95°]", "N": "3 Sr at 2.64 Å and 3 Ba at 2.68 Å", "H": "3 Sr at 2.77 Å and 3 Ba at 3.11 Å"}, "shortest_distances_of_other_pairs_Å": {"Ba–Sr": 3.65, "Ba–Ba": 3.88, "Sr–Sr": 3.88}, "lowest_mixture_of_other_formulas": [{"formula": "Ba2NH", "space_group": "P-3m1", "share_of_atoms": 0.5, "formation_energy_eV_per_atom": -0.68, "structure_is_from": "OQMD"}, {"formula": "Sr2NH", "space_group": "R-3m", "share_of_atoms": 0.5, "formation_energy_eV_per_atom": -0.766, "structure_is_from": "the Materials Project"}], "energy_above_that_mixture_meV_per_atom": 9}, "notes_on_the_results": {"notes": ["Through its 3 N and 3 H, Ba shares edges with 6 Ba and 6 Sr, and corners with 6 Sr. Through its 3 N and 3 H, Sr shares edges with 6 Ba and 6 Sr, and corners with 6 Ba.", "The Ba₂NH in the mixture lies 13 meV per atom below a measured form, which is in space group R-3m (COD 4030485).", "No moments survive from a start with parallel spins.", "The band gap is indirect, from a point near k = (0.25, 0.25, 1.5) to the zone-boundary point k = (0, 0.5, 1). The least direct gap lies at the zone-boundary point k = (0, 0.5, 1). Here k is in the reciprocal axes of the conventional cell."]}, "run_times": {"relaxation_and_ground_state": ["r²SCAN single point (4 atoms, 108 k-points, spin-polarised): 8 s on 4 vCPUs (Intel Xeon).", "r²SCAN relaxation, 2 runs (4 atoms): 10 s (500 k-points, 3 steps) and 15 s (108 k-points, 6 steps) on 4 vCPUs (Intel Xeon).", "r²SCAN single point with band energies, 3 runs (4 atoms, 108 k-points): from 6 s (bands at 81 k-points) to 9 s (bands at 46 k-points) on 4 vCPUs (Intel Xeon), summing to 23 s.", "Together these used 3.7 vCPU-minutes."]}}